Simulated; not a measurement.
{"formula": "Mn2VGa", "space_group": "P4/mmm", "property": "relaxed structure and formation energy", "method": {"name": "r²SCAN", "program": "dft", "known_error": "On magnetic metals in our tests, it missed measured formation enthalpies by 0.08 eV per atom and volumes by 2% on average. Its competing phases and elements may have used any of our builds. Put on one zero, their energies agreed within 0.13 meV per atom in nine of ten, but about one magnetic run in fifty ended in another state."}, "notes": ["A learned potential took the relaxation's first steps, and DFT finished it. No distortion of lower symmetry was looked for, except any that an order of spins or orbitals brings, so the crystal may be unstable against one.", "The hull is built from a list of measured and predicted phases of these elements, in the same method. Most of those were relaxed by a learned potential and then loosely by DFT, which in a few left the potential's cell as it was.", "In our tests the cohesive energies of 22 transition metals missed by 0.4 eV per atom on average, and a compound carries its elements' errors in proportion.", "The states at the Fermi level are averaged over about 0.1 eV.", "r²SCAN can give a metal moments that are too large, or that the real one lacks, and can choose the wrong order.", "r²SCAN's large moments on Mn made several metals' volumes over 5% too large in our tests."], "structure": {"cell": {"a": 4.232, "c": 3.094}, "sites": [["Mn", "2e", 0, 0.5, 0.5], ["V", "1a", 0, 0, 0], ["Ga", "1c", 0.5, 0.5, 0]], "relaxed_in": "r²SCAN", "before_relaxation": {"source": "a calculated one from the Open Quantum Materials Database", "space_group": "P4/mmm", "cell": {"a": 3.998, "c": 3.095}, "sites": [["Mn", "2e", 0, 0.5, 0.5], ["V", "1a", 0, 0, 0], ["Ga", "1c", 0.5, 0.5, 0]]}}, "values": {"formation_energy_eV_per_atom": -0.29, "energy_above_hull_meV_per_atom": 21, "cohesive_energy_eV_per_atom": 3.78, "band_gap_eV": 0.0, "states_at_fermi_level_per_eV_per_atom": 0.3, "unenhanced_sommerfeld_coefficient_mJ_per_K2_per_mol_of_atoms": 0.71, "density_g_per_cm3": 6.91, "volume_Å3_per_atom": 13.86, "magnetic_order": "ferrimagnetic", "kind_of_order_is_decided_in_this_method": true, "net_moment_μB_per_formula_unit": 4.02, "dimensions_of_bonding": 3, "is_polar": false, "nearest_neighbours_Å": {"Mn–Ga": 2.62, "Mn–V": 2.62}, "neighbours": {"Mn": "4 V at 2.62 Å, 4 Ga at 2.62 Å and 4 Mn at 2.99 Å", "V": "8 Mn at 2.62 Å, 4 Ga at 2.99 Å and 2 V at 3.09 Å", "Ga": "8 Mn at 2.62 Å and 4 V at 2.99 Å"}, "shortest_distances_of_other_pairs_Å": {"Ga–Ga": 3.09}, "lowest_mixture_of_other_formulas": [{"formula": "V2Mn3Ga", "space_group": "Cmmm", "share_of_atoms": 0.75, "formation_energy_eV_per_atom": -0.28, "structure_is_from": "Alexandria"}, {"formula": "MnGa", "space_group": "P4/mmm", "share_of_atoms": 0.25, "formation_energy_eV_per_atom": -0.236, "structure_is_from": "the Materials Project"}], "energy_above_that_mixture_meV_per_atom": -21}, "measured": ["Measured on Mn2VGa (Fm-3m): saturation moment per atom 0.47 μB (polycrystal, 5 K, magnetometry).", "Measured on Mn2VGa (L21, Fm-3m): saturation moment per atom 0.47 μB (at 4.2 or 5 K).", "Measured on Mn2VGa (L2_1, Fm-3m): saturation moment per atom 0.415 μB.", "Measured on Mn2VGa (Fm-3m): volume 14.15 Å³/atom (diffraction)."], "notes_on_the_results": {"notes": ["The formation energy is relative to antiferromagnetic δ-Mn (lower in r²SCAN than its usual form), bcc V and α-Ga.", "The crystal lies 21 meV per atom above another structure of this formula, one from the Materials Project in space group Fm-3m. That structure has a formation energy of −0.311 eV per atom and 13.9 Å³ per atom, and is listed with 4 atoms in its primitive cell. On its own mesh of k-points, that structure's gap is zero in r²SCAN. The Materials Project or the COD lists a sample in that space group."]}, "run_times": {"relaxation_and_ground_state": ["The learned potential PET-OMat, first guess at the structure, which DFT may not use (4 atoms): 14 s on 4 vCPUs (AMD EPYC).", "r²SCAN single point (4 atoms, 160 k-points, spin-polarised): 8 s on 4 vCPUs (AMD EPYC).", "r²SCAN relaxation (4 atoms, 768 k-points, spin-polarised, 6 steps): 14 s on 4 vCPUs (AMD EPYC).", "r²SCAN relaxation, 3 runs (spin-polarised): from 18 s (8 atoms, 336 k-points, 6 steps) to 29 s (8 atoms, 378 k-points, 7 steps) on 16 vCPUs, summing to 66 s.", "r²SCAN single point, 9 runs (spin-polarised, light settings): from 6 s (4 atoms, 588 k-points) to 23 s (8 atoms, 288 k-points) on 4 vCPUs (AMD EPYC), summing to 1.7 min.", "r²SCAN single point (8 atoms, 792 k-points, spin-polarised): 24 s on 16 vCPUs (AMD EPYC).", "r²SCAN single point with band energies (4 atoms, 3,630 k-points, bands at 354 k-points, spin-polarised): 15 s on 16 vCPUs (AMD EPYC).", "Together these used 37 vCPU-minutes."]}}